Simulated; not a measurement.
{"formula": "BaPdF5", "space_group": "P-1", "property": "refractive index and optical absorption", "method": {"name": "r²SCAN by independent particles, moved to HSE06's gap, without excitons, local fields, phonons or spin–orbit coupling", "program": "dft", "known_error": "In our tests on 54 crystals with direct gaps over 1.2 eV, it missed the refractive index measured below the gap by 3% on average, while Abbe numbers were about a quarter too high, and absorption near the edge was often only half the measured."}, "notes": ["The onsets share the error of HSE06's gap. We have no test on such crystals, and in our tests on nine compounds of Pd, Pt or Ir without moments, none an oxide, fluoride or chloride, HSE06 missed the measured gap by 0.3 eV on average, either way.", "Coordinates of k are in the reciprocal axes of the conventional cell.", "The remaining notes are on the crystal's structure and ground state.", "In our tests on compounds of Rh, Ir, Pd, Pt or Au with oxygen or a halogen, the gap in r²SCAN was typically 30 to 50% narrower than HSE06's, which may itself be too wide."], "caution": "Some of these results are doubtful; see the notes after them.", "values": {"refractive_index_at_long_wavelengths": 1.87, "electronic_permittivity": 3.51, "refractive_index_at_589_nm": 2.19, "refractive_index_at_589_nm_by_polarisation": {"at 32° from a": 1.76, "at 47° from b": 1.8, "at 30° from c": 2.84}, "birefringence_at_long_wavelengths": 0.4, "birefringence_at_589_nm": 1.081, "abbe_number": null, "onset_of_direct_absorption_at_1_per_μm_eV": 2.44, "onset_above_band_gap_eV": 0.06, "onset_of_direct_absorption_at_10_per_μm_eV": 2.45, "direct_absorption_at_589_nm_per_μm": 0, "efficiency_of_an_ideal_solar_cell_0.5_μm_thick_by_direct_absorption_percent": 11.3}, "structure": {"cell": {"a": 4.837, "b": 5.243, "c": 9.15, "alpha": 94.94, "beta": 102, "gamma": 111.59}, "sites": [["Ba", "2i", 0.1953, 0.5022, 0.768], ["Pd", "1a", 0, 0, 0], ["Pd", "1f", 0.5, 0, 0.5], ["F", "2i", 0.1046, 0.7894, 0.5312], ["F", "2i", 0.2177, 0.4066, 0.0708], ["F", "2i", 0.2796, 0.0325, 0.8686], ["F", "2i", 0.3103, 0.0671, 0.3072], ["F", "2i", 0.4512, 0.6567, 0.3832]], "relaxed_in": "r²SCAN", "starting_structure": "a guess, made by putting other elements into another crystal's structure, and relaxing or resizing it with learned potentials"}, "ground_state": {"method": "r²SCAN", "program": "dft", "energy_above_hull_meV_per_atom": 2, "magnetic_order": "none"}, "notes_on_the_results": {"notes": ["Every transition is moved up by 1.16 eV, which makes the least direct gap 2.44 eV, as in HSE06. The band gap in HSE06 is 2.38 eV, and without phonons nothing is absorbed between the two.", "The transition across r²SCAN's least direct gap, at the zone-boundary point k = (0, 0.5, −0.5), is weak: its Kane energy 2|p|²/m is 0.26 eV, as a mean over polarisations. No transition at that point up to 3.0 eV higher has a mean Kane energy of 1 eV. But absorption is strong just above that gap, so the transition across the least direct gap doesn't describe the edge.", "Some polarisation reaches 1 per μm at 2.44 eV, and each has done so by 3.77 eV. But they don't all reach it at once until 5.17 eV.", "Up to 9 eV, the mean ε₂, smoothed by 0.1 eV, has peaks of 6.6 at 2.6 eV, 0.34 at 4.2 eV, 2.6 at 6.0 eV and 5.6 at 7.2 eV.", "The mean index rises by 0.2711 from 656 to 486 nm, for an Abbe number of 4.4, which doesn't count, since the crystal absorbs at or near those wavelengths.", "Sunlight (AM1.5G) offers 7.8 mA/cm² above the band gap of 2.38 eV, of which a film 500 nm thick on a mirror, with no reflection at its front, absorbs 5.9 by direct transitions. With only the radiative loss of a perfect absorber with that gap, a film's efficiency would be 11.3%.", "Spin–orbit coupling, which is left out, narrows the band gap by 0.06 eV, and may move the onsets by as much.", "The remaining notes are on the crystal's structure and ground state.", "An estimate puts this formula's other structure higher. It rests on a stored DFT result in the DFT code's r²SCAN+rVV10, shifted by a fit to the scale of the DFT code's r²SCAN. Only the shift depends on a structure that a learned potential relaxed."]}, "run_times": {"this_property": ["HSE06 single point with band energies (14 atoms, 90 k-points, bands at 10 k-points): 49 s on 16 vCPUs (AMD EPYC).", "r²SCAN single point with independent-particle optics, 2 runs (14 atoms, 90 k-points): 30 s (1 k-point for the optics, 39 empty bands) and 23 min (64 empty bands, k·p interpolation between the k-points) on 4 vCPUs (AMD EPYC).", "Together these used 1.8 vCPU-hours."]}}